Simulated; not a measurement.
{"formula": "SrNi2Sn2O7", "space_group": "I4/mmm", "property": "dielectric response", "method": {"name": "r²SCAN+U (U = 2.4 eV on Ni) finite displacements for the vibrations and the Born charges, by forces and Berry phases, and HSE06 perturbation theory for the electronic permittivity, at 0 K, in its magnetic order and averaged over that order's domains", "program": "dft", "known_error": "In our tests of this method on magnetic insulators in which HSE06 gave a value, most of them with a U, the electronic permittivity was typically 5% from the measured one (12 crystals, whose mean errors reached 10%), and the static one typically 7% (15, many measured at room temperature, whose mean errors reached 21%)."}, "notes": ["Perturbation theory here doesn't take r²SCAN with spin, so the electronic permittivity is HSE06's, on the same structure.", "The indices and the reflectance, at normal incidence, hold well below the gap and above the vibrations, and the polarisability is by Clausius and Mossotti's relation. A single permittivity is a mean over directions, and the single index and the reflectance follow from the mean electronic permittivity. The principal indices are listed lowest first, and the birefringence is their spread.", "Tensors have x along a and y in the plane of a and b, and a Born tensor is that of the atom at its site's listed position, with a row for each direction of the field. An element's sites are numbered in the structure's order.", "The listed frequencies are harmonic, at Γ and transverse, with each degenerate set given once. Stability away from Γ wasn't calculated.", "The values leave out spin–orbit coupling.", "The remaining notes are on the crystal's structure and ground state.", "In our tests on oxides of divalent Mn or Ni, the gap in r²SCAN with a U was mostly too narrow, by up to 1.8 eV.", "r²SCAN+U can choose the wrong magnetic order, or give one to a crystal that really has none."], "structure": {"cell": {"a": 4.121, "c": 16.826}, "sites": [["Sr", "2a", 0, 0, 0], ["Ni", "4d", 0, 0.5, 0.25], ["Sn", "4e", 0, 0, 0.3818], ["O", "2b", 0, 0, 0.5], ["O", "4e", 0, 0, 0.2603], ["O", "8g", 0, 0.5, 0.1208]], "relaxed_in": "r²SCAN+U (U = 2.4 eV on Ni)", "starting_structure": "a calculated one from the Alexandria database"}, "values": {"static_permittivity": 25.5, "electronic_permittivity": 4.05, "ionic_permittivity": 21.4, "refractive_index": 2.01, "principal_refractive_indices": [2.003, 2.016, 2.016], "birefringence": 0.013, "reflectance_below_the_gap": 0.113, "electronic_polarisability_Å3_per_formula_unit": 17.2, "static_permittivity_tensor": [[26.7, 0, 0], [0, 26.7, 0], [0, 0, 23.1]], "electronic_permittivity_tensor": [[4.06, 0, 0], [0, 4.06, 0], [0, 0, 4.01]], "born_charges_e": [{"site": "Sr", "mean": 2.61, "tensor": [[2.49, 0, 0], [0, 2.49, 0], [0, 0, 2.84]]}, {"site": "Ni", "mean": 2.06, "tensor": [[2.11, 0, 0], [0, 2.11, 0], [0, 0, 1.96]]}, {"site": "Sn", "mean": 4.26, "tensor": [[4.39, 0, 0], [0, 4.39, 0], [0, 0, 3.99]]}, {"site": "O1", "mean": -2.34, "tensor": [[-1.75, 0, 0], [0, -1.75, 0], [0, 0, -3.51]]}, {"site": "O2", "mean": -2.03, "tensor": [[-2.29, 0, 0], [0, -2.29, 0], [0, 0, -1.52]]}, {"site": "O3", "mean": -2.21, "tensor": [[-3.15, 0, 0], [0, -1.44, 0], [0, 0, -2.05]]}], "infrared_active_frequencies_cm-1": [73, 97, 158, 191, 235, 257, 283, 432, 577, 644, 808], "permittivity_that_each_adds": [10.4, 4.06, 0.04, 0.86, 0.56, 2.02, 1.53, 1.24, 0.1, 0.51, 0.11], "other_optical_frequencies_cm-1": [113, 175, 221, 226, 254, 265, 273, 418, 471, 571, 646], "highest_polar_longitudinal_frequency_cm-1": 854}, "ground_state": {"method": "r²SCAN+U", "program": "dft", "energy_above_hull_meV_per_atom": 73, "magnetic_order": "antiferromagnetic"}, "notes_on_the_results": {"notes": ["Of the 21.4 that the ions add to the mean permittivity, 10.4 comes from the vibration at 73 cm⁻¹ (kinetic energy 76% Sr and 16% O), 4.06 from that at 97 cm⁻¹ (80% Sr and 13% O) and 2.02 from that at 257 cm⁻¹ (86% O). The polar vibrations' mean frequency, weighted by what each adds and taken over inverse squares, is 93 cm⁻¹.", "The lowest optical vibration's kinetic energy is 76% Sr and 16% O, and the highest one's 96% O.", "The structure's symmetry forbids piezoelectricity.", "For comparison, the crystal was relaxed again and calculated wholly in PBEsol, with a U of 6.2 eV on Ni. Its volume there is 0.1% larger. Its gap on the k-mesh is then 1.51 eV. That gives a mean electronic permittivity of 4.70 and a static one of 58.0, with the lowest vibration at 42 cm⁻¹. That relaxation, and any run in PBEsol with phonons or Berry phases, count in this record's times, but not in its values."]}, "run_times": {"this_property": ["r²SCAN+U finite-difference Γ-point phonons with their ground state (24 atoms, 75 k-points, spin-polarised): 3.3 min on 16 vCPUs (AMD EPYC).", "r²SCAN+U single point with Berry-phase polarisation, 16 runs (24 atoms, 5×5×5 k-mesh, spin-polarised): 10 to 87 s each on 16 vCPUs, summing to 11 min.", "HSE06 single point (24 atoms, 3×3×3 k-mesh, spin-polarised): 29 s on 16 vCPUs (AMD EPYC).", "HSE06 DFPT permittivity and Born charges with their ground state (24 atoms, 3×3×3 k-mesh, further k-points of its own for the field's response, spin-polarised): 10 min on 32 vCPUs (Intel Xeon).", "PBEsol+U single point (24 atoms, 36 k-points, spin-polarised): 10 s on 4 vCPUs (AMD EPYC).", "PBEsol+U single point (24 atoms, 160 k-points, spin-polarised): 10 s on 16 vCPUs (AMD EPYC).", "PBEsol+U relaxation (24 atoms, 36 k-points, spin-polarised, 5 steps): 10 s on 16 vCPUs (AMD EPYC).", "PBEsol+U single point with band energies, 2 runs (24 atoms, 160 k-points, spin-polarised): 12 s (bands at 8 k-points) and 18 s (bands at 63 k-points) on 16 vCPUs.", "PBEsol+U DFPT Γ-point phonons, permittivity and Born charges with their ground state (24 atoms, 75 k-points, further k-points of its own for the field's response, spin-polarised): 3.5 min on 16 vCPUs (AMD EPYC).", "PBEsol+U DFPT Γ-point phonons with their ground state (24 atoms, 216 k-points, spin-polarised): 5.0 min on 16 vCPUs (AMD EPYC).", "Together these used 12 vCPU-hours."]}}